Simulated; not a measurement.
{"subject": "Diffusion of one Pt adatom on bare TiN(100)", "series": ["Adatoms on bare TiN(100), in which the adatom changes", "Pt adatoms on bare faces of compounds and semiconductors, in which the substrate changes"], "substrate": "The cell has Ti₃₆N₃₆ and one adatom, in 8.96 × 8.96 Å at 90°, and is 21.9 Å high. The slab was cut from the bulk crystal, with 4 atomic layers. The lowest 2 are held at the bulk's places. Its lattice constants are r²SCAN+rVV10's. The clean slab was relaxed in each semilocal method, also from one random shake, which found nothing lower by over 0.02 eV.", "method": {"r²SCAN+rVV10": "Plane-wave PAW in the DFT code, with a cutoff of 570 eV (the middle of a smooth one), 4 × 4 k-points shifted off Γ, Gaussian smearing of 0.15 eV extrapolated to zero, and a dipole correction. Spin is collinear, with a free moment. Each site and saddle is converged to 0.03 eV/Å on DFT's own forces, and each saddle's DFT curvature along its path is negative or nearly zero, unless a doubt says otherwise. Forces had an SCF tolerance of 1e-6 eV an atom, which is looser than the default. Each energy had the default, and the program's search for lower electronic states.", "rev-vdW-DF2": "Converged in the same way in the same cell, with a cutoff of 510 eV. Its points began at r²SCAN+rVV10's, and it had no search of its own for other sites or paths.", "RPBE": "Converged in the same way in the same cell, with a cutoff of 510 eV. Its points began at r²SCAN+rVV10's, and it had no search of its own for other sites or paths.", "search": "The learned potential PET-MAD-S v1.6.0, corrected to this case's 21 r²SCAN+rVV10 points, proposed the structures. From 6 unlike places it found 3 sites and traced 3 paths between sites. Exchange with the surface's atoms isn't covered. Every energy here is DFT's, but which sites a saddle joins, and the stability of each point in other directions, rest on that corrected potential.", "left_out": "The energies have no zero-point or thermal part, and no spin–orbit coupling. The cell is neutral, and the surface has no defects but those named."}, "known_errors": ["Against 87 measured barriers on flat faces, mostly of metals, r²SCAN+rVV10's median error is 26% (0.08 eV), more often too high than too low, which misses our mark of 20%. Between cases that share an adatom or a substrate and differ by over 0.1 eV, it has the right order in 169 of 186 pairs, with a mean error of 47% of the mean difference. The measurements have errors too, and those of different laboratories sometimes differ severalfold. Only 9 of them aren't on metals (Ge(001), Si(001), TiO2(110), graphene), and there the median error is 31% (0.09 eV), or 26% in PBEsol.", "Against 26 measured adsorption energies of metal atoms, nearly all on metals, r²SCAN+rVV10's median error is 26% (0.53 eV; always guessing the measured median gives 15%), and it binds too strongly in 21. That misses our mark of 10%.", "A harder search from other starts, begun on another potential, was made for 19 random cases of this sort (4 slower ones, on the less symmetric faces above all, had not ended, and may do worse). It changed 1 of 18 barriers by over 0.03 eV (+0.12 eV), and 3 more had a value in only one of the searches. Rearranged structures are only met by chance, and it met one over 0.1 eV below the usual search's lowest in 4 of those cases. In one its lowest site was 0.1 eV (3%) lower.", "Thicker or wider slabs of this sort weren't tried with an adatom."], "meanings": "An adsorption energy is from the clean slab and the free atom, and is negative where the atom binds. A barrier for hopping is the highest saddle on the lowest route that was found from the adatom's lowest site to a copy of it, less that site's energy. A structure counts as rearranged, and not as a site, if an atom of the slab has left its place, or if the adatom lies over 2 Å below where it would touch the slab from above (by covalent radii).", "doubts": ["Some of these results are doubtful; see the notes after them."], "energies_eV": {"barrier for hopping, in the easiest direction": {"r²SCAN+rVV10": 0.103, "rev-vdW-DF2": 0.058, "RPBE": 0.145}, "adsorption energy": {"r²SCAN+rVV10": -4.258, "rev-vdW-DF2": -4.178, "RPBE": -3.393}}, "agreement_between_methods": ["The barrier for hopping spans 0.087 eV among these 3 methods, or 85% of their mean size.", "The adsorption energy spans 0.865 eV among these 3 methods, or 22% of their mean size.", "They agree on the sign of each energy that more than one of them gives."], "rates_per_second": {"about": "At 25, 100, 250 and 400 °C, for crossing one copy of that saddle from the site that its barrier counts from, by transition-state theory with no tunnelling or recrossing. Every method takes r²SCAN+rVV10's prefactors, which treat the adatom alone, on a held slab, as a quantum harmonic oscillator. The prefactors haven't been checked against measurements, and an error of 0.1 eV in a barrier changes a rate 49-fold at 25 °C and 5.6-fold at 400 °C.", "hopping, in the easiest direction": {"prefactor": "1.2e12, 1.2e12, 1.2e12, 1.2e12 (from vibrations of 1.1, 1.4 and 3.9 THz at the site, and 1.5 and 3.5 THz across the saddle)", "note": "The barrier is under 3 kT from 25 °C in rev-vdW-DF2, and from 250 °C in r²SCAN+rVV10, and from 400 °C in RPBE. The motion is then no longer by separate hops, and the rate is only a scale.", "r²SCAN+rVV10": "2.1e10, 4.7e10, 1.2e11, 2.0e11", "rev-vdW-DF2": "1.2e11, 1.9e11, 3.2e11, 4.2e11", "RPBE": "4.1e9, 1.3e10, 4.6e10, 9.5e10", "fastest_over_slowest": "30, 15, 6.9, 4.5"}}, "routes_in_r²SCAN+rVV10": {"barrier for hopping, in the easiest direction": "Routes of this height span the whole plane. On the corrected potential one of them has 4 moves, of 1.2, 0.5, 0.5 and 1.2 Å, and advances by (0.0, 3.0) Å."}, "sites_and_saddles_in_r²SCAN+rVV10": {"lowest site": {"nearest_neighbours_A": "2 Ti at 2.49", "height_over_the_clean_slab's_outermost_atom_A": 2.08, "most_displaced_atom_of_the_slab": "Ti, by 0.22 Å", "adatom's_Bader_charge_e": -0.82, "adatom's_Hirshfeld_moment_muB": 0.0, "change_in_the_work_function_eV": 1.06, "atoms_around_the_adatom_A": "Pt 0.00 0.00 0.00; Ti 0.00 1.46 -2.02; Ti 0.00 -1.47 -2.02; N -1.58 0.00 -2.23; N 1.58 0.00 -2.23; N -1.49 2.98 -2.08; N 1.49 2.98 -2.08; N -1.49 -2.98 -2.08; N 1.49 -2.98 -2.08; Ti -3.00 1.49 -2.24; Ti -3.00 -1.50 -2.24; Ti 3.00 1.49 -2.24; Ti 3.00 -1.50 -2.24"}, "saddle of the hop": {"energy_over_the_lowest_site_eV": 0.103, "nearest_neighbours_A": "1 N at 2.30, 1 Ti at 2.53, 1 Ti at 2.54", "height_over_the_clean_slab's_outermost_atom_A": 1.94, "most_displaced_atom_of_the_slab": "N, by 0.16 Å", "adatom's_Bader_charge_e": -0.72, "adatom's_Hirshfeld_moment_muB": 0.23, "cell's_moment_muB": 0.13, "change_in_the_work_function_eV": 1.07, "adatom's_rough_share_of_the_motion_along_the_path": 0.61, "atoms_around_the_adatom_A": "Pt 0.00 0.00 0.00; N 1.00 0.00 -2.07; Ti -0.61 -1.50 -1.95; Ti -0.61 1.50 -1.95; N -2.15 0.00 -2.05; Ti 2.40 -1.49 -2.10; Ti 2.40 1.49 -2.10; N 0.90 -2.99 -1.96; N 0.90 2.99 -1.96; N -2.08 -2.98 -1.94; N -2.08 2.98 -1.94"}, "other site 1": {"energy_over_the_lowest_site_eV": 0.008, "nearest_neighbours_A": "1 N at 2.05, 2 Ti at 2.70, 1 Ti at 3.10, 1 Ti at 3.11", "height_over_the_clean_slab's_outermost_atom_A": 1.84, "most_displaced_atom_of_the_slab": "N, by 0.18 Å", "adatom's_Bader_charge_e": -0.62, "adatom's_Hirshfeld_moment_muB": 0.68, "cell's_moment_muB": 0.75, "change_in_the_work_function_eV": 1.03, "atoms_around_the_adatom_A": "Pt 0.00 0.00 0.00; N 0.41 -0.01 -2.01; Ti -1.16 1.51 -1.91; Ti -1.16 -1.52 -1.91; Ti 1.87 1.51 -1.97; Ti 1.87 -1.51 -1.97; N -2.66 0.00 -1.88; N 0.36 2.99 -1.85; N 0.36 -3.00 -1.85; N 3.35 0.00 -1.85; Ti 0.35 0.00 -4.04"}}, "clean_surface": {"work_function_eV": {"r²SCAN+rVV10": 2.79, "rev-vdW-DF2": 3.18, "RPBE": 2.71}, "top_layer's_d_band_centre_from_the_Fermi_level_eV": {"r²SCAN+rVV10": {"Ti": 0.83}}}, "free_atom": {"moment_muB": {"r²SCAN+rVV10": 2.0, "rev-vdW-DF2": 2.0, "RPBE": 2.0}, "has_fractional_occupations_in": ["rev-vdW-DF2"]}, "notes_on_the_results": {"doubts": ["For the clean slab, the program warned in r²SCAN+rVV10 that it couldn't rule out a lower magnetic state.", "For the saddle of the hop, the program warned in r²SCAN+rVV10 that it couldn't confirm the electronic state as the lowest.", "For the lowest site, saddle of the hop and other site 1, the program warned in RPBE that some electron density remains in the middle of the vacuum."]}, "run_times": ["r²SCAN+rVV10 relaxation of a clean slab (72 atoms): 568 s on 16 vCPUs (AMD EPYC).", "search for sites and paths on the learned potential PET-MAD-S v1.6.0 (73 atoms): 58 s on 8 vCPUs (AMD EPYC).", "r²SCAN+rVV10 single points that steer the search in the DFT code, 4 runs (73 atoms): 210 to 413 s each on 16 vCPUs (AMD EPYC, AMD EPYC 9755).", "search for sites and paths on the learned potential PET-MAD-S v1.6.0, corrected to the DFT points so far, 4 runs (73 atoms): 83 to 199 s each on 8 vCPUs (AMD EPYC, Intel Xeon).", "r²SCAN+rVV10 points that settle a minimum, and its search for lower states, in the DFT code, 2 runs (73 atoms): 867 to 1,736 s each on 16 vCPUs (AMD EPYC, Intel Xeon).", "r²SCAN+rVV10 points that settle a saddle, and its search for lower states, in the DFT code, 2 runs (73 atoms): 2,057 to 2,100 s each on 16 vCPUs (AMD EPYC, AMD EPYC 9755).", "r²SCAN+rVV10 single point of a clean slab, with the search for lower states, in the DFT code (72 atoms): 1,481 s on 16 vCPUs (AMD EPYC).", "r²SCAN+rVV10 states of a free atom in the DFT code (1 atoms): 323 s on 8 vCPUs (AMD EPYC).", "r²SCAN+rVV10 single points for the adatom's vibrations in the DFT code, 2 runs (73 atoms): 443 to 1,456 s each on 16 vCPUs (AMD EPYC, Intel Xeon 6975P-C).", "rev-vdW-DF2 relaxation of a clean slab, 2 runs (72 atoms): 22 to 269 s each on 16 vCPUs (AMD EPYC).", "rev-vdW-DF2 single point of a clean slab, with the search for lower states, in the DFT code (72 atoms): 230 s on 16 vCPUs (AMD EPYC).", "rev-vdW-DF2 states of a free atom in the DFT code (1 atoms): 52 s on 8 vCPUs (AMD EPYC).", "rev-vdW-DF2 points that settle a minimum, and its search for lower states, in the DFT code, 2 runs (73 atoms): 511 to 2,476 s each on 16 vCPUs (AMD EPYC, Intel Xeon Platinum 8175M).", "rev-vdW-DF2 points that settle a saddle, and its search for lower states, in the DFT code, 2 runs (73 atoms): 409 to 787 s each on 16 vCPUs (AMD EPYC).", "RPBE relaxation of a clean slab, 2 runs (72 atoms): 26 to 219 s each on 16 vCPUs (AMD EPYC).", "RPBE single point of a clean slab, with the search for lower states, in the DFT code (72 atoms): 207 s on 16 vCPUs (AMD EPYC).", "RPBE states of a free atom in the DFT code (1 atoms): 31 s on 8 vCPUs (AMD EPYC).", "RPBE points that settle a minimum, and its search for lower states, in the DFT code, 2 runs (73 atoms): 417 to 1,796 s each on 16 vCPUs (Intel Xeon).", "RPBE points that settle a saddle, and its search for lower states, in the DFT code, 2 runs (73 atoms): 917 to 1,194 s each on 16 vCPUs (Intel Xeon)."]}